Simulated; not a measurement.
{"formula": "Sr2NiCu6Zn", "space_group": "C2/m", "property": "relaxed structure and formation energy", "method": {"name": "r²SCAN", "program": "dft", "known_error": "On alloys and other crystals with few anions or none in our tests, it missed measured formation enthalpies by 0.05 eV per atom and volumes by 1.5% on average. Its competing phases and elements may have used any of our builds. Put on one zero, their energies agreed within 0.13 meV per atom in nine of ten, but about one magnetic run in fifty ended in another state."}, "notes": ["A learned potential took the relaxation's first steps, and DFT finished it. No distortion of lower symmetry was looked for, except any that an order of spins or orbitals brings, so the crystal may be unstable against one.", "The hull is built from a list of measured and predicted phases of these elements, in the same method. Most of those were relaxed by a learned potential and then loosely by DFT, which in a few left the potential's cell as it was.", "In our tests the cohesive energies of 22 transition metals missed by 0.4 eV per atom on average, and a compound carries its elements' errors in proportion.", "The states at the Fermi level are averaged over about 0.1 eV.", "A label such as Cu1 counts that element's sites, in the structure's order.", "Our list of phases has no other structure of this formula, so none was compared."], "structure": {"cell": {"a": 11.967, "b": 4.989, "c": 8.265, "beta": 132.57}, "sites": [["Sr", "4i", 0.2612, 0, 0.7055], ["Ni", "2a", 0, 0, 0], ["Cu", "4i", 0.2488, 0, 0.0919], ["Cu", "8j", 0.0327, 0.2466, 0.7837], ["Zn", "2d", 0, 0.5, 0.5]], "relaxed_in": "r²SCAN", "before_relaxation": {"source": "a calculated one from the Alexandria database", "space_group": "C2/m", "cell": {"a": 12.016, "b": 5.062, "c": 8.319, "beta": 132.26}, "sites": [["Sr", "4i", 0.2606, 0, 0.7071], ["Ni", "2a", 0, 0, 0], ["Cu", "4i", 0.2483, 0, 0.0904], ["Cu", "8j", 0.0303, 0.2465, 0.781], ["Zn", "2d", 0, 0.5, 0.5]]}}, "values": {"formation_energy_eV_per_atom": -0.033, "energy_above_hull_meV_per_atom": 68, "cohesive_energy_eV_per_atom": 3.34, "band_gap_eV": 0.0, "states_at_fermi_level_per_eV_per_atom": 0.45, "unenhanced_sommerfeld_coefficient_mJ_per_K2_per_mol_of_atoms": 1.05, "density_g_per_cm3": 6.22, "volume_Å3_per_atom": 18.17, "magnetic_order": "none", "dimensions_of_bonding": 3, "is_polar": false, "nearest_neighbours_Å": {"Cu–Cu": 2.4, "Ni–Cu": 2.41, "Cu–Zn": 2.45, "Sr–Cu": 3.05}, "neighbours": {"Sr": "11 Cu at 3.05 to 3.43 Å, 2 Ni at 3.30 Å and 2 Zn at 3.42 Å", "Ni": "6 Cu (4 at 2.41 and 2 at 2.53 Å) and 4 Sr at 3.30 Å", "Cu1": "6 Cu (2 at 2.40, 2 at 2.42 and 2 at 2.93 Å), 1 Ni at 2.53 Å, 1 Zn at 2.59 Å and 3 Sr (2 at 3.05 and 1 at 3.30 Å)", "Cu2": "4 Cu at 2.40 to 2.53 Å, 1 Ni at 2.41 Å, 1 Zn at 2.45 Å and 4 Sr at 3.12 to 3.43 Å", "Zn": "6 Cu (4 at 2.45 and 2 at 2.59 Å) and 4 Sr at 3.42 Å"}, "lowest_mixture_of_other_formulas": [{"formula": "SrCu3", "space_group": "R-3m", "share_of_atoms": 0.571, "formation_energy_eV_per_atom": -0.062, "structure_is_from": "OQMD"}, {"formula": "SrNiCu12", "space_group": "Fm-3c", "share_of_atoms": 0.2, "formation_energy_eV_per_atom": -0.049, "structure_is_by_analogy": true}, {"formula": "SrNi2Zn3", "space_group": "Cmcm", "share_of_atoms": 0.171, "formation_energy_eV_per_atom": -0.267, "structure_is_from": "OQMD"}, {"formula": "SrNi2Zn", "space_group": "R-3m", "share_of_atoms": 0.057, "formation_energy_eV_per_atom": -0.17, "structure_is_from": "OQMD"}], "energy_above_that_mixture_meV_per_atom": 68}, "notes_on_the_results": {"notes": ["The formation energy is relative to fcc Sr (ferromagnetic in r²SCAN, unlike the real metal; the moments lower that metal by about 8 meV per Sr atom), ferromagnetic fcc Ni, fcc Cu and hcp Zn.", "No lower state came from starting with parallel or opposed spins."]}, "run_times": {"relaxation_and_ground_state": ["The learned potential PET-OMat, first guess at the structure, which DFT may not use (10 atoms): 9 s on 4 vCPUs (AMD EPYC).", "r²SCAN single point, 5 runs (10 atoms): from 15 s (196 k-points, light settings) to 20 s (48 k-points, spin-polarised) on 4 vCPUs (AMD EPYC), summing to 89 s.", "r²SCAN single point, 8 runs: from 10 s (10 atoms, 180 k-points, spin-polarised, light settings) to 26 s (20 atoms, 96 k-points, spin-polarised, light settings) on 16 vCPUs, summing to 2.3 min.", "r²SCAN relaxation (10 atoms, 240 k-points, 5 steps): 15 s on 16 vCPUs (AMD EPYC).", "r²SCAN single point with band energies (10 atoms, 256 k-points, bands at 362 k-points): 22 s on 16 vCPUs (AMD EPYC).", "Together these used 53 vCPU-minutes."]}}